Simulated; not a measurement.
{"formula": "KNa2CuO2", "space_group": "I4mm", "property": "electric field gradients and quadrupole couplings", "method": {"name": "r²SCAN", "program": "dft", "known_error": "In our tests on 74 crystals, 83 quadrupole couplings of various elements lay typically 10% from the measured ones, and within 25% four times in five, though small ones can be far off."}, "notes": ["The gradients are for atoms at rest. Vzz is the tensor's principal value of largest size. A coupling is the size of eQVzz/h, for the isotope's tabulated quadrupole moment Q (Stone, IAEA, INDC(NDS)-0833, 2021). A site's number counts its element's sites in the structure's order.", "The remaining notes are on the crystal's structure and ground state.", "A real form can lie above another if it is made at high pressure or temperature. DFT can also misrank two forms, as r²SCAN puts rutile above anatase, and hcp Co above bcc.", "r²SCAN binds monovalent Cu in oxides too weakly against divalent Cu and the metal, by about 0.1 eV for each Cu atom in our test against measurement. So it makes Cu₂O unstable against CuO and Cu, though the real one is stable.", "r²SCAN puts Cu's and Ag's filled d levels too high, so such a compound's gap is typically 0.8 to 1.5 eV too narrow, and can close."], "caution": "Some of these results are doubtful; see the notes after them.", "structure": {"cell": {"a": 4.355, "c": 10.601}, "sites": [["K", "2a", 0, 0, 0], ["Na", "4b", 0, 0.5, 0.2035], ["Cu", "2a", 0, 0, 0.4288], ["O", "2a", 0, 0, 0.2606], ["O", "2a", 0, 0, 0.5978]], "relaxed_in": "r²SCAN", "starting_structure": "a calculated one from the Materials Project"}, "values": {"sites": {"K": {"Vzz_1e21_V_per_m2": 0.76, "asymmetry": 0.0, "isotope": "39K", "quadrupole_coupling_size_MHz": 1.11, "highest_NQR_line_MHz": 0.555}, "Na": {"Vzz_1e21_V_per_m2": -2.14, "asymmetry": 0.85, "isotope": "23Na", "quadrupole_coupling_size_MHz": 5.38, "highest_NQR_line_MHz": 3.0}, "Cu": {"Vzz_1e21_V_per_m2": -10.7, "asymmetry": 0.0, "Vzz_axis": "along c (towards a neighbouring O)", "isotope": "63Cu", "quadrupole_coupling_size_MHz": 57.0, "highest_NQR_line_MHz": 28.5}, "O1": {"Vzz_1e21_V_per_m2": 5.3, "asymmetry": 0.0, "isotope": "17O", "quadrupole_coupling_size_MHz": 3.28, "highest_NQR_line_MHz": 0.984}, "O2": {"Vzz_1e21_V_per_m2": 4.62, "asymmetry": 0.0, "isotope": "17O", "quadrupole_coupling_size_MHz": 2.86, "highest_NQR_line_MHz": 0.857}}}, "ground_state": {"method": "r²SCAN", "program": "dft", "energy_above_hull_meV_per_atom": 7, "magnetic_order": "none"}, "notes_on_the_results": {"notes": ["By Löwdin's projections, Cu's d orbitals hold 9.58 electrons, and dxy + dx²−y² − (dxz + dyz)/2 − dz² is +0.39, with z along the axis of Vzz. These counts move charge from anions to cations, so they compare only between sites with like neighbours, and to about 0.03 electron. A positive imbalance makes Vzz more positive, but uneven p orbitals, which aren't counted, often outweigh it.", "Where the asymmetry is near 1, Vzz's sign and axis say little.", "The remaining notes are on the crystal's structure and ground state.", "The crystal lies 7 meV per atom above another structure of this formula, one from Alexandria in space group Pnnm."]}, "run_times": {"this_property": ["r²SCAN single point with electric field gradients (6 atoms, 400 k-points): 8 s on 4 vCPUs (AMD EPYC).", "r²SCAN single point (6 atoms, 400 k-points): 10 s on 4 vCPUs (AMD EPYC).", "Together these used 72 vCPU-seconds."]}}